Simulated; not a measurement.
{"formula": "BeTe", "space_group": "R-3m", "property": "spin–orbit splittings at the band edges", "method": {"name": "r²SCAN with spin–orbit coupling", "program": "dft", "known_error": "In our tests on 11 semiconductors with no atom heavier than tellurium, r²SCAN's split-off energies were typically 5% under the measured ones (in Carrier and Wei, arXiv:cond-mat/0403409), while its gaps are usually too narrow, and its spin splittings have had only one test against measurement (Sakano et al., arXiv:1205.3005)."}, "notes": ["The bands, and so the gap, were made self-consistent with spin–orbit coupling, with no atom moved.", "The crystal has an inversion, which with time reversal keeps every level twofold, so no band's spins are split.", "Coordinates of k are in the reciprocal axes of the conventional cell.", "The remaining notes are on the crystal's structure and ground state.", "The gap in r²SCAN+rVV10 is typically 20 to 30% too narrow, by our tests.", "With spin–orbit coupling a gap in r²SCAN+rVV10 is usually too narrow, so it needn't be nearer the real one than the gap without."], "values": {"r²SCAN_gap_without_the_coupling_eV": 2.33, "r²SCAN_gap_with_the_coupling_eV": 2.02, "valence_top_at": "zone-boundary point k = (0, 0, 1.5)", "conduction_bottom_at": "zone-boundary point k = (0, 0.5, 1)", "valence_spin_splitting_meV": 0, "valence_spin_splitting_coefficient_α_eV_Å": 0, "conduction_spin_splitting_meV": 0, "conduction_spin_splitting_coefficient_α_eV_Å": 0}, "measured": ["Measured on BeTe (zinc blende, F-43m): band gap 2.8 eV (300 K, indirect, optical reflection).", "Measured on BeTe (zincblende, F-43m): band gap 2.7 eV.", "Measured on BeTe (F-43m): band gap 2.8 eV (indirect)."], "structure": {"cell": {"a": 3.949, "c": 22.663}, "sites": [["Be", "6c", 0, 0, 0.2024], ["Te", "6c", 0, 0, 0.0913]], "relaxed_in": "r²SCAN+rVV10", "starting_structure": "a calculated one from the Alexandria database"}, "ground_state": {"method": "r²SCAN+rVV10", "program": "dft", "energy_above_hull_meV_per_atom": 127, "magnetic_order": "none"}, "notes_on_the_results": {"notes": ["Without the coupling, neither edge is a threefold level that lies clear of the other bands, so no split-off energy is given.", "The remaining notes are on the crystal's structure and ground state.", "The crystal's relaxation began in space group P-3m1 with 12 atoms in the primitive cell, and ended within 0.03 Å of the higher symmetry of space group R-3m.", "The crystal lies 127 meV per atom above another structure of this formula, one from the Materials Project in space group F-43m."]}, "run_times": {"this_property": ["r²SCAN single point, 2 runs (4 atoms): 5 s (100 k-points) and 8 s (400 k-points) on 4 vCPUs (AMD EPYC).", "r²SCAN single point with band energies, 2 runs (4 atoms, 100 k-points): 5 s (bands at 46 k-points) and 6 s (bands at 80 k-points) on 4 vCPUs (AMD EPYC).", "r²SCAN+SOC single point with band energies (4 atoms, 100 k-points, with a search for the band edges over many further k-points): 6 s on 16 vCPUs (AMD EPYC).", "Together these used 3.2 vCPU-minutes."]}}